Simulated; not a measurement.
{"property": "capture of carriers at a defect's level", "host": "4H-SiC", "formula": "SiC", "space_group": "P6_3mc", "defect": "S on a site of Si", "symbol": "S_Si", "level": "(-1/-2)", "lies_on": "the quasi-cubic site of Si", "series": ["Capture at the levels of S_Si in 4H-SiC", "Capture at the (-1/-2) level of S_Si in 4H-SiC, alone and with a neighbouring defect", "Capture at the (-1/-2) level of defects on a site of Si in 4H-SiC", "Capture at the (-1/-2) level of S on a group-IV site, in several hosts"], "method": "Every value is calculated by DFT, and not measured, in our plane-wave PAW DFT code. Each is under its method's name: the screened hybrid HSE06; DD-r²SCAN, which is r²SCAN with a share of 1/ε∞ = 0.151 of unscreened exact exchange; the middle-range hybrid HISS; or plain r²SCAN, whose gap is too narrow. The cell has 160 sites, on r²SCAN's lattice, with a shifted 2×2×2 k-mesh and smooth cutoffs centred on 390 eV (HSE06, DD-r²SCAN, HISS and r²SCAN). Each charge's start came from a search of many sites, shapes and spins in r²SCAN and HSE06. HSE06 relaxed those starts. To find two states that a downhill path joins, one charge's structure is then given the other charge and relaxed. Each method relaxed both states at those spins, and followed each along the line through the minima, with closed shells kept unpolarised. Lower electronic states were searched for at both minima's structures, and not at the other points. The points take a looser SCF tolerance than the default, which moved a test's energy by under 0.2 meV. Where the carrier leaves its orbital on the defect, the difference of the two curves is extended as a straight line. Levels have Kumagai and Oba's correction (Phys. Rev. B 89, 195205), and count from that method's own band edges. The ions beyond the cell are added, as a second vibration that a point charge displaces, to the relaxation energies, Huang–Rhys factors, light, barriers and cross-sections. Cross-sections follow Alkauskas, Yan and Van de Walle (Phys. Rev. B 90, 075202), on each method's anharmonic curves. All take HSE06's electron–phonon coupling with the bands within 26 meV of the edge, uncorrected for the cell's charge, and a point charge's Sommerfeld factor at HSE06's harmonic mean mass. That analysis is by our own code. There is no spin–orbit coupling, dispersion term, vibrational entropy or narrowing of the gap by vibrations.", "lab_check": {"result": "This kind missed most of the marks that were set before it was compared with measurements. Only its levels passed. The figures are HSE06's, mostly for Si, Ge and GaN, and no gate oxide or silicon nitride was checked.", "levels": "Passed in HSE06 and DD-r²SCAN, and missed in the other two. 55 of 57 were found, and missed by 0.13 eV on average (10% of the gap), and by up to 0.67. DD-r²SCAN's missed by 0.13, HISS's by 0.18 and r²SCAN's by 0.28. Differences within a host missed by 0.14 eV, which is 90% of their mean size, though those over 0.2 eV had the right sign in 93% of pairs. The only three in oxides (Ga₂O₃ and ZnO) were all about 0.4 eV too shallow (34 to 71% of their depth). HSE06's gaps of GaN and AlN are 8% too narrow, and the other hybrids' 5 to 16% too wide. Oxides' gaps may be further off.", "relaxation_energies": "Missed. 20 were too large by 0.17 eV on average (53% of the measured mean), as an offset and not a factor, and the other hybrids' were larger still. In GaN about 0.07 eV of that comes from how the measured ones are defined. Changes within a host were good to 28%, and those over 0.1 eV had the right sign in 96% of pairs. Ten phonon energies were 37% too low, largely as they leave out the ions beyond the cell.", "light": "Missed. All 16 energies were too low, by 0.45 eV on average (17%; DD-r²SCAN's missed by 12% and HISS's by 11%) and by up to 1.3 in ZnO, though changes over 0.2 eV within a host all had the right sign. Ten widths in GaN were within 11% on average, but their order was unreliable.", "cross_sections": "Missed badly. 30 of 44 got a value. The 16 that release under three times their relaxation energy were off by a median factor of 10, and by up to 10⁵. The other 14 were off by a median factor of about 6,000, and by up to 10¹⁰ or more, nearly all too low, as were all 7 at attractive centres.", "barriers": "Missed. The cross-sections' own had a value for only 11, which missed by 0.02 eV on average, or as much as their size. Of the 16 classical barriers on the curves, 8 were under 0.1 eV, and the rest were 0.12 to 2.3 eV. So a high barrier or a small cross-section here doesn't show that the real capture is slow."}, "known_error": "A random sample, of 69 levels of 25 defects, was repeated in HSE06 in a cell about twice as large, at one k-point. In gaps over 2 eV the levels moved by 0.3% of the gap on average, the relaxation energies by 1.5% of their mean and the barriers by 5% of theirs. In narrower gaps those were 1.3%, 7% and 27%, the last mostly in a few cases. Cross-sections typically moved under twofold, but at worst by over 10⁵ (in Ge). By the later, fuller set of those repeats, about one in nine distances between the minima, and one in seven Huang–Rhys factors, moved by 10% or more. Searching 26 crossings in all coordinates changed their barriers by about 20% of their mean, and lowered 5 by over 0.1 eV. In a small cell, VASP's HSE06 repeated 172 sums of the two relaxation energies to 0.3% of their mean in the wider gaps, and to 0.5% in the narrower. In one more it ended in another electronic state, and was 55% higher. A barrier that rests on an extended curve is rough. Searching 47 defects again, with three times the random moves, found a state that was over 0.1 eV lower at 5 of their 154 stable charges (3%), all in oxides.", "definitions": "Q is the mass-weighted distance along the straight line from the higher charge's minimum (x = 0) to the lower's (x = 1). A charge's relaxation energy is its energy at the other's structure above its own minimum. Its phonon energy is from the cell's curvature along Q about that minimum, and its Huang–Rhys factor counts the phonons in its relaxation. A barrier on the curves is the least classical energy at which the two states meet, with the carrier at its band's edge. Tunnelling or a crossing off the line can make a real activation energy far lower, and a repulsive centre's field adds to it. Marcus's is (released − λ)²/4λ, for the mean relaxation energy λ, where the two are within twofold. A capture is inverted if it releases more than the final charge's relaxation energy. Light's energies are vertical ones, between the level and that band's edge. They're given where they lie in the gap and both charges keep the carrier on the defect, and don't show that it glows. A width is at half height, for a Gaussian. It takes one vibration along the line for all those in the cell, and so is narrower than they would give wherever soft and stiff ones both take part. A cross-section is for direct capture by many phonons alone, into one final structure, and is the coefficient over √(3kT/m), with the density-of-states mass. It leaves out capture through excited or hydrogen-like states, other vibrations, Auger capture and light, so a real one can be far larger. The carrier is taken to be in its band, though many oxides trap holes by themselves. A host's atom between the sites, with an empty site beside it, has sometimes just swung aside by about 1 Å, with its bonds whole. A small v is a vacancy.", "notes_with_values_in_HSE06_unless_they_name_another_method": ["Some of these results are doubtful; see the notes after them."], "band_gap_eV": {"HSE06": 3.14, "DD-r²SCAN": 3.5, "HISS": 3.68, "r²SCAN": 2.61}, "level_above_valence_band_eV": {"HSE06": 3.04, "DD-r²SCAN": 3.23, "HISS": 3.44, "r²SCAN": 2.66}, "distance_between_the_minima_u½Å": {"HSE06": 1.28, "DD-r²SCAN": 1.02, "HISS": 1.01, "r²SCAN": 1.66}, "longest_move_of_an_atom_Å": {"HSE06": 0.27, "DD-r²SCAN": 0.21, "HISS": 0.2, "r²SCAN": 0.34}, "part_of_each_relaxation_energy_from_ions_beyond_the_cell_eV": 0.09, "states": [{"charge": -1, "net_spin_μB": 1, "structure_in_HSE06": "One S lies 0.58 Å from a 4-fold site of Si, with 3 C at 1.83 to 2.08 Å.", "relaxation_energy_eV": {"HSE06": 0.46, "DD-r²SCAN": 0.44, "HISS": 0.5, "r²SCAN": 0.38}, "phonon_energy_meV": {"HSE06": 38, "DD-r²SCAN": 51, "HISS": 57, "r²SCAN": 38}, "Huang_Rhys_factor": {"HSE06": 11.0, "DD-r²SCAN": 7.7, "HISS": 8.1, "r²SCAN": 8.4}}, {"charge": -2, "net_spin_μB": 0, "structure_in_HSE06": "One S lies 0.56 Å from a 4-fold site of Si, with 2 C at 1.83 Å.", "relaxation_energy_eV": {"HSE06": 0.45, "DD-r²SCAN": 0.41, "HISS": 0.47, "r²SCAN": 0.37}, "phonon_energy_meV": {"HSE06": 47, "DD-r²SCAN": 53, "HISS": 58, "r²SCAN": 38}, "Huang_Rhys_factor": {"HSE06": 8.4, "DD-r²SCAN": 6.8, "HISS": 7.4, "r²SCAN": 8.2}}], "electron_capture": {"reaction": "S_Si(-1) + e⁻ → S_Si(-2)", "centre": "repulsive", "energy_released_eV": {"HSE06": 0.1, "DD-r²SCAN": 0.27, "HISS": 0.25, "r²SCAN": -0.05}, "barrier_on_the_curves_eV": {"HSE06": 0.07, "DD-r²SCAN": 0.01, "HISS": 0.03}, "Marcus's_barrier_eV": {"HSE06": 0.07, "DD-r²SCAN": 0.01, "HISS": 0.03, "r²SCAN": 0.12}, "absorbed_light_that_frees_the_carrier_eV": {"HSE06": 0.56, "DD-r²SCAN": 0.71, "HISS": 0.75, "r²SCAN": 0.33}, "direct_multiphonon_cross_section_at_300_K_cm²": {"HSE06": 8.9e-18, "DD-r²SCAN": 7.2e-17, "HISS": 3.6e-17, "r²SCAN": 8.9e-19}, "its_range_among_the_hybrids_in_decades": 0.9, "in_HSE06": {"coupling_eV_per_u½Å": 0.067, "coupling_taken_at": "S_Si(-2)", "Sommerfeld_factor_at_300_K": 0.014, "coefficient_at_300_K_cm³_per_s": 1.7e-10, "cross_section_cm²": {"150 K": 1.4e-18, "450 K": 2.2e-17}, "its_activation_energy_near_300_K_eV": 0.06}}, "hole_capture": {"reaction": "S_Si(-2) + h⁺ → S_Si(-1)", "centre": "attractive", "energy_released_eV": {"HSE06": 3.04, "DD-r²SCAN": 3.23, "HISS": 3.44, "r²SCAN": 2.66}, "barrier_rests_on_an_extended_curve_in": "HSE06, DD-r²SCAN, HISS and r²SCAN", "barrier_on_the_curves_eV": {"HSE06": "over 2.5", "DD-r²SCAN": "over 2.5", "HISS": "over 2.5", "r²SCAN": "over 2.5"}, "Marcus's_barrier_eV": {"HSE06": "over 2.5", "DD-r²SCAN": "over 2.5", "HISS": "over 2.5", "r²SCAN": "over 2.5"}, "emitted_light_eV": {"HSE06": 2.58, "DD-r²SCAN": 2.79, "HISS": 2.93, "r²SCAN": 2.27}, "its_width_at_0_K_eV": {"HSE06": 0.39, "DD-r²SCAN": 0.41, "HISS": 0.44, "r²SCAN": 0.33}, "doubts_on_the_cross_section": "In HSE06 the capture releases over three times its relaxation energy, where one vibration gives far too little, and other routes usually take over. An attractive centre often captures much faster through its hydrogen-like states.", "direct_multiphonon_cross_section_at_300_K_cm²": {"HSE06": "under 1e-24", "DD-r²SCAN": "under 1e-24", "HISS": "under 1e-24", "r²SCAN": "under 1e-24"}, "in_HSE06": {"coupling_eV_per_u½Å": 0.019, "coupling_taken_at": "S_Si(-1)", "Sommerfeld_factor_at_300_K": 27.0}}, "agreement_between_methods": {"the_level_lies": {"in the gap's upper half": "HSE06, DD-r²SCAN and HISS", "outside the gap": "r²SCAN"}, "the_lower_barrier_on_the_curves_is": {"the electron's": "HSE06, DD-r²SCAN, HISS and r²SCAN"}, "the_electron's_capture_is": {"not inverted": "HSE06, DD-r²SCAN, HISS and r²SCAN"}, "the_hole's_capture_is": {"inverted": "HSE06, DD-r²SCAN, HISS and r²SCAN"}, "range_of_λ_among_the_hybrids_as_percent_of_its_mean": 14}, "atoms_in_HSE06": {"orbital_that_takes_the_carrier": "By Löwdin's projections at x = 0.5 and one k-point, which can make like atoms differ, it has 38% on C3 (mostly p), 16% on S1 (mostly s), 7% on C2 (mostly p) and 6% on C1 (mostly p), and 7% on the half of the atoms that is furthest from the defect.", "bonds_and_near_distances_that_change_most_Å_from_-1_to_-2": ["C3–S1 2.075 → 2.396", "Si3–C3 1.840 → 1.755", "C3–Si2 1.838 → 1.780", "Si1–C3 1.847 → 1.797", "Si1–S1 2.688 → 2.734", "Si3–C4 1.888 → 1.923"], "columns": "atom | place at x = 0, in Å from the defect's middle | move to x = 1, in Å | moments at x = 0 and 1, in μB | Bader charges likewise", "nearest_atoms": ["S1 | 0.00 0.00 0.00 | 0.02 0.05 0.03 | 0.16 0.00 | 0.07 0.04", "C1 | -1.14 1.17 -0.83 | 0.00 0.01 0.03 | 0.08 0.00 | -2.15 -2.20", "C2 | 0.44 0.27 1.77 | -0.02 0.04 0.03 | 0.09 0.00 | -2.17 -2.24", "C3 | 0.48 -1.78 -0.94 | 0.01 -0.24 -0.12 | 0.28 0.00 | -2.27 -2.67", "Si1 | -1.08 -2.45 -0.22 | 0.03 0.00 -0.03 | 0.02 0.00 | 2.88 2.88", "Si2 | 2.04 -2.44 -0.24 | -0.02 -0.03 -0.04 | 0.03 0.00 | 2.88 2.88", "Si3 | 0.49 -1.56 -2.77 | 0.00 -0.05 0.00 | 0.05 0.00 | 2.87 2.87", "C4 | 0.49 0.23 -3.35 | 0.00 -0.01 0.00 | 0.01 0.00 | -2.85 -2.85", "C5 | 2.03 -4.23 -0.85 | 0.04 -0.05 0.01 | 0.02 0.00 | -2.86 -2.87"]}, "curves_in_HSE06": {"columns": "x | Q in u½Å | the cell's energy in eV above its own minimum, of S_Si(-1) | of S_Si(-2). Brackets mark a point that the curve leaves out, as one charge's electrons are changing their state there or before it, and a dash one that wasn't obtained.", "points": ["-1.94 | -2.47 | 2.670 | –", "-1.63 | -2.08 | 1.440 | –", "-1.43 | -1.83 | 0.945 | (1.798)", "-0.66 | -0.84 | 0.117 | (0.807)", "0.00 | 0.00 | 0.000 | 0.364", "0.25 | 0.32 | 0.019 | 0.219", "0.50 | 0.64 | 0.084 | 0.103", "0.75 | 0.96 | 0.200 | 0.027", "1.00 | 1.28 | 0.370 | 0.000", "1.58 | 2.01 | (0.896) | 0.150", "2.15 | 2.74 | – | 0.597", "2.77 | 3.53 | – | 1.391", "3.43 | 4.38 | – | 2.598"]}, "host_crystal": {"primitive_cell_Å": ["3.0779 0.0000 0.0000", "-1.5390 2.6655 0.0000", "0.0000 0.0000 10.0772"], "supercell_matrix": [[0, 4, 0], [2, -1, -1], [-5, -2, 0]], "nearest_image_Å": 12.3, "means_over_directions_in_r²SCAN": {"optical_permittivity": 6.64, "static_permittivity": 10.0, "mean_longitudinal_optical_phonon_meV": 121}, "masses_of_one_band_and_valley_in_HSE06": {"electron": {"density_of_states": 0.35, "harmonic_mean": 0.34}, "hole": {"density_of_states": 1.6, "harmonic_mean": 0.68}}}, "notes_on_the_results": {"notes_with_values_in_HSE06_unless_they_name_another_method": ["In r²SCAN the level lies outside the gap, so one of the two charges would give up its carrier to a band."]}, "run_times": ["HSE06 relaxation and search for lower electronic states in our DFT code, 2 runs (160 atoms): 24 to 27 s each on one H200.", "HSE06 relaxation and search for lower electronic states in our DFT code (160 atoms): 23 s on one H100.", "HSE06 in our DFT code: both charges' relaxations, the points of both curves, and the searches for lower electronic states (160 atoms): 149 s on one H200.", "HSE06 relaxation of the perfect supercell, and band edges in the primitive cell, in our DFT code (160 atoms): 12 s on one H200.", "HSE06 electron–phonon couplings with the band edges in our DFT code (160 atoms): 110 s on one H200.", "DD-r²SCAN in our DFT code: both charges' relaxations, the points of both curves, and the searches for lower electronic states (160 atoms): 200 s on one H200.", "DD-r²SCAN relaxation of the perfect supercell, and band edges in the primitive cell, in our DFT code (160 atoms): 15 s on one H100.", "HISS in our DFT code: both charges' relaxations, the points of both curves, and the searches for lower electronic states (160 atoms): 182 s on one H200.", "HISS relaxation of the perfect supercell, and band edges in the primitive cell, in our DFT code (160 atoms): 33 s on one H200.", "r²SCAN in our DFT code: both charges' relaxations, the points of both curves, and the searches for lower electronic states (160 atoms): 620 s on 32 vCPUs (AMD EPYC).", "r²SCAN relaxation of the perfect supercell, and band edges in the primitive cell, in our DFT code (160 atoms): 17 s on 32 vCPUs (AMD EPYC)."]}